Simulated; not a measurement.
{"material": "Cd(0001) on Hf-ended HfB₂(0001) (aluminium diboride structure)", "family": "metal films on borides", "design": {"metal": "Cd(0001)", "substrate": "HfB2(0001):Hf"}, "interface": "Cd(0001) on Hf-ended HfB₂(0001) (aluminium diboride structure)", "metal_structure": "hcp", "model": "A clean film on a clean face, at 0 K. It is strained to a common cell with at least six of its atoms to a layer, and never to a smaller one or a multiple of that, even where the two lattices match, so it usually meets the face at many different sites. The work of adhesion is the work to part them, or twice the metal's surface energy if that is less. The contact angle follows from it by the Young–Dupré equation.", "method": "r²SCAN+rVV10 with PAW at 450 eV, in the DFT code. The learned potential PET-MAD searched for the face's reconstruction and the film's placing, and DFT relaxed the lowest that it found, with the ceramic's lower half held and the film's outer layers rigid. There is no dipole correction. Each material's crystal and surface energy, and an insulator's band edges, were calculated once beforehand, and aren't among this design's timed runs.", "check_against_measurements": {"summary": "The work of adhesion was compared with published wetting, mostly read at second hand (Samsonov 1973, Passerone 2006 and 2007, and others). Nearly all is of liquid drops, whose works were divided by 0.78, the median ratio of the liquids' measured tensions to the calculated surface energies. On 18 pairs, changes were 1.21 J/m² off, against 1.36 for predicting none. All 18 were calculated to wet fully, though 13 were measured at over 90°, perhaps on oxidised faces. Each value is then twice the metal's surface energy, whatever the substrate. With one disputed pair, Cu on TiB₂, the method is no better than predicting no change. The height is unchecked. Those pairs are all on TiB₂, ZrB₂ and HfB₂, so the other borides are unchecked, as are films of Sb, Bi and compounds.", "properties": {"work of adhesion": {"bar": "missed, with an error in a change of 1.21 J/m² where at most 0.45 was allowed, and 55% of signs right where 80% were needed", "least_change_taken_as_resolved": "1.3 J/m²"}}}, "work_of_adhesion_J_per_m2": 0.92, "work_to_part_J_per_m2": 2.68, "work_to_part_before_sides_relax_J_per_m2": 2.85, "work_to_part_by_PET_MAD_J_per_m2": 2.8, "given_back_as_sides_relax_J_per_m2": {"film": 0.15, "ceramic": 0.02}, "contact_angle_degrees": 0, "metal_surface_energy_J_per_m2": 0.46, "ceramic_surface_energy_mean_of_both_faces_J_per_m2": 4.41, "first_layer_above_highest_ceramic_atom_angstrom": 2.53, "first_layer_to_nearest_ceramic_atom": {"Cd–Hf": {"least_angstrom": 2.89, "mean_angstrom": 2.94, "film_atoms": 13, "film_atoms_near_the_least": 13, "near_means_within_angstrom": 0.35}, "Cd–B": {"least_angstrom": 4.23, "mean_angstrom": 4.34, "film_atoms": 13, "film_atoms_near_the_least": 12, "near_means_within_angstrom": 0.35}}, "in_the_top_angstrom_of_a_cell_of_the_bare_face": "1 Hf", "area_angstrom2": 102.0, "film_principal_strains": [0.0137, 0.0137], "angle_as_laid_between_film_shortest_in_plane_bond_and_face_shortest_repeat_degrees": 16.1, "k_mesh": [3, 3, 1], "structure_relaxed_by_PET_MAD": {"cell_angstrom": [[9.397, 5.425, 0.0], [-9.397, 5.425, 0.0], [0.0, 0.0, 30.369]], "elements": ["Hf", "Hf", "Hf", "Hf", "Hf", "Hf", "Hf", "Hf", "Hf", "Hf", "Hf", "Hf", "B", "B", "B", "B", "B", "B", "B", "B", "B", "B", "B", "B", "B", "B", "B", "B", "B", "B", "B", "B", "B", "B", "B", "B", "Hf", "Hf", "Hf", "Hf", "Hf", "Hf", "Hf", "Hf", "Hf", "Hf", "Hf", "Hf", "B", "B", "B", "B", "B", "B", "B", "B", "B", "B", "B", "B", "B", "B", "B", "B", "B", "B", "B", "B", "B", "B", "B", "B", "Hf", "Hf", "Hf", "Hf", "Hf", "Hf", "Hf", "Hf", "Hf", "Hf", "Hf", "Hf", "B", "B", "B", "B", "B", "B", "B", "B", "B", "B", "B", "B", "B", "B", "B", "B", "B", "B", "B", "B", "B", "B", "B", "B", "Cd", "Cd", "Cd", "Cd", "Cd", "Cd", "Cd", "Cd", "Cd", "Cd", "Cd", "Cd", "Cd", "Cd", "Cd", "Cd", "Cd", "Cd", "Cd", "Cd", "Cd", "Cd", "Cd", "Cd", "Cd", "Cd", "Cd", "Cd", "Cd", "Cd", "Cd", "Cd", "Cd", "Cd", "Cd", "Cd", "Cd", "Cd", "Cd", "Cd", "Cd", "Cd", "Cd", "Cd", "Cd", "Cd", "Cd", "Cd", "Cd", "Cd", "Cd", "Cd"], "positions_angstrom": [[-6.262, 5.427, 14.043], [-4.686, 2.731, 14.027], [-3.13, 5.43, 14.028], [-1.565, 8.143, 14.041], [-1.567, 2.719, 14.041], [-0.016, 5.433, 14.031], [1.542, 8.15, 14.027], [-9.396, 5.431, 14.031], [1.573, 2.693, 14.03], [3.133, 5.429, 14.138], [-4.69, 8.125, 14.03], [6.284, 5.447, 14.031], [-6.266, 3.618, 12.36], [4.693, 6.331, 12.377], [-3.129, 3.621, 12.354], [-1.567, 6.335, 12.354], [-1.564, 0.912, 12.354], [0.003, 3.62, 12.361], [1.57, 6.328, 12.376], [-0.004, 9.046, 12.353], [-7.828, 6.328, 12.355], [3.134, 3.626, 12.377], [-4.699, 6.33, 12.355], [-3.133, 9.048, 12.361], [-4.701, 4.524, 12.351], [6.265, 7.239, 12.354], [-1.566, 4.522, 12.351], [-0.004, 7.235, 12.353], [-0.0, 1.812, 12.352], [1.572, 4.525, 12.375], [3.13, 7.23, 12.375], [1.566, 9.949, 12.351], [-6.263, 7.234, 12.355], [4.694, 4.528, 12.376], [-3.131, 7.237, 12.352], [-1.568, 9.949, 12.351], [-6.265, 5.427, 10.623], [-4.702, 2.713, 10.629], [-3.133, 5.428, 10.623], [-1.568, 8.142, 10.623], [-1.566, 2.716, 10.623], [0.003, 5.427, 10.629], [1.567, 8.138, 10.629], [-0.001, 0.003, 10.623], [1.568, 2.718, 10.629], [3.132, 5.428, 10.638], [4.697, 2.719, 10.629], [6.261, 5.429, 10.629], [-6.265, 3.617, 8.891], [4.698, 6.33, 8.891], [-3.132, 3.617, 8.891], [-1.566, 6.33, 8.891], [-1.566, 0.904, 8.891], [0.0, 3.617, 8.891], [1.566, 6.33, 8.891], [0.0, 9.042, 8.891], [1.566, 0.904, 8.891], [3.132, 3.617, 8.891], [-4.698, 6.33, 8.891], [6.265, 3.617, 8.891], [-4.698, 4.521, 8.891], [-3.132, 1.808, 8.891], [-1.566, 4.521, 8.891], [0.0, 7.234, 8.891], [0.0, 1.808, 8.891], [1.566, 4.521, 8.891], [3.132, 7.234, 8.891], [-7.831, 4.521, 8.891], [3.132, 1.808, 8.891], [4.698, 4.521, 8.891], [-3.132, 7.234, 8.891], [7.831, 4.521, 8.891], [-6.265, 5.425, 7.114], [-4.698, 2.713, 7.114], [-3.132, 5.425, 7.114], [-1.566, 8.138, 7.114], [-1.566, 2.713, 7.114], [-0.0, 5.425, 7.114], [1.566, 8.138, 7.114], [0.0, 0.0, 7.114], [1.566, 2.713, 7.114], [3.132, 5.425, 7.114], [4.698, 2.713, 7.114], [6.265, 5.425, 7.114], [-6.264, 3.617, 5.5], [4.699, 6.33, 5.5], [-3.132, 3.617, 5.5], [-1.566, 6.33, 5.5], [-1.566, 0.905, 5.5], [0.001, 3.617, 5.5], [1.567, 6.33, 5.5], [0.001, 9.043, 5.5], [1.567, 0.905, 5.5], [3.133, 3.617, 5.5], [-4.698, 6.33, 5.5], [6.265, 3.617, 5.5], [-4.699, 4.521, 5.5], [6.264, 7.233, 5.5], [-1.567, 4.521, 5.5], [-0.001, 7.233, 5.5], [-0.001, 1.808, 5.5], [1.566, 4.521, 5.5], [3.132, 7.233, 5.5], [1.566, 9.946, 5.5], [3.132, 1.808, 5.5], [4.698, 4.521, 5.5], [-3.133, 7.233, 5.5], [7.83, 4.521, 5.5], [-6.3, 13.369, 16.517], [-3.337, 12.618, 16.56], [-4.685, 15.676, 16.599], [-1.297, 9.823, 16.596], [-0.26, 12.513, 16.592], [-1.798, 15.237, 16.597], [6.53, 12.53, 16.596], [1.544, 10.272, 16.597], [1.024, 15.015, 16.53], [0.162, 17.95, 16.559], [3.185, 12.86, 16.554], [-6.25, 10.893, 17.49], [-4.098, 9.642, 16.526], [-5.731, 12.685, 19.589], [-2.894, 11.664, 19.299], [-3.577, 14.63, 19.248], [-8.626, 13.46, 19.27], [-0.012, 10.903, 19.303], [-0.764, 13.823, 19.271], [-1.456, 16.792, 19.233], [2.902, 10.103, 19.278], [2.087, 13.023, 19.27], [1.307, 15.922, 19.582], [5.006, 12.126, 19.227], [4.392, 14.956, 19.6], [-2.164, 8.78, 19.277], [-7.006, 13.823, 22.084], [-4.114, 12.988, 22.084], [-4.837, 15.91, 22.084], [-0.5, 9.232, 22.084], [-1.223, 12.154, 22.084], [-1.946, 15.075, 22.084], [6.728, 12.571, 22.084], [1.668, 11.319, 22.084], [0.946, 14.24, 22.084], [0.223, 17.162, 22.084], [3.837, 13.406, 22.084], [-6.283, 10.902, 22.084], [-3.392, 10.067, 22.084], [-5.801, 12.571, 24.869], [-2.91, 11.736, 24.869], [-3.633, 14.658, 24.869], [-8.692, 13.406, 24.869], [-0.018, 10.902, 24.869], [-0.741, 13.823, 24.869], [-1.464, 16.744, 24.869], [2.873, 10.067, 24.869], [2.15, 12.988, 24.869], [1.427, 15.91, 24.869], [5.042, 12.154, 24.869], [4.319, 15.075, 24.869], [-2.187, 8.815, 24.869]]}, "structure_relaxed_by_DFT": {"cell_angstrom": [[9.397, 5.425, 0.0], [-9.397, 5.425, 0.0], [0.0, 0.0, 30.369]], "elements": ["Hf", "Hf", "Hf", "Hf", "Hf", "Hf", "Hf", "Hf", "Hf", "Hf", "Hf", "Hf", "B", "B", "B", "B", "B", "B", "B", "B", "B", "B", "B", "B", "B", "B", "B", "B", "B", "B", "B", "B", "B", "B", "B", "B", "Hf", "Hf", "Hf", "Hf", "Hf", "Hf", "Hf", "Hf", "Hf", "Hf", "Hf", "Hf", "B", "B", "B", "B", "B", "B", "B", "B", "B", "B", "B", "B", "B", "B", "B", "B", "B", "B", "B", "B", "B", "B", "B", "B", "Hf", "Hf", "Hf", "Hf", "Hf", "Hf", "Hf", "Hf", "Hf", "Hf", "Hf", "Hf", "B", "B", "B", "B", "B", "B", "B", "B", "B", "B", "B", "B", "B", "B", "B", "B", "B", "B", "B", "B", "B", "B", "B", "B", "Cd", "Cd", "Cd", "Cd", "Cd", "Cd", "Cd", "Cd", "Cd", "Cd", "Cd", "Cd", "Cd", "Cd", "Cd", "Cd", "Cd", "Cd", "Cd", "Cd", "Cd", "Cd", "Cd", "Cd", "Cd", "Cd", "Cd", "Cd", "Cd", "Cd", "Cd", "Cd", "Cd", "Cd", "Cd", "Cd", "Cd", "Cd", "Cd", "Cd", "Cd", "Cd", "Cd", "Cd", "Cd", "Cd", "Cd", "Cd", "Cd", "Cd", "Cd", "Cd"], "positions_angstrom": [[-6.265, 5.42, 14.034], [-4.723, 2.758, 14.048], [-3.132, 5.427, 14.009], [-1.567, 8.139, 14.034], [-1.565, 2.719, 14.033], [-0.026, 5.384, 14.046], [1.51, 8.141, 14.052], [-9.397, 5.428, 14.012], [1.589, 2.66, 14.053], [3.133, 5.417, 14.113], [-4.647, 8.133, 14.049], [6.299, 5.474, 14.057], [-6.276, 3.612, 12.368], [4.692, 6.334, 12.391], [-3.136, 3.617, 12.362], [-1.564, 6.327, 12.362], [-1.566, 0.911, 12.357], [0.009, 3.609, 12.368], [1.566, 6.32, 12.39], [-0.006, 9.04, 12.356], [-7.826, 6.325, 12.356], [3.141, 3.618, 12.39], [-4.697, 6.332, 12.362], [-3.13, 9.054, 12.37], [-4.703, 4.524, 12.354], [6.257, 7.242, 12.369], [-1.566, 4.516, 12.353], [-0.003, 7.223, 12.367], [0.004, 1.809, 12.362], [1.574, 4.514, 12.39], [3.124, 7.229, 12.391], [1.564, 9.942, 12.363], [-6.254, 7.236, 12.369], [4.701, 4.53, 12.391], [-3.127, 7.237, 12.354], [-1.568, 9.951, 12.363], [-6.265, 5.425, 10.633], [-4.703, 2.711, 10.64], [-3.132, 5.426, 10.63], [-1.566, 8.139, 10.634], [-1.566, 2.713, 10.633], [0.004, 5.422, 10.64], [1.565, 8.134, 10.64], [-0.0, 0.0, 10.631], [1.571, 2.713, 10.64], [3.133, 5.425, 10.652], [4.7, 2.717, 10.64], [6.262, 5.429, 10.641], [-6.265, 3.617, 8.891], [4.698, 6.33, 8.891], [-3.132, 3.617, 8.891], [-1.566, 6.33, 8.891], [-1.566, 0.904, 8.891], [0.0, 3.617, 8.891], [1.566, 6.33, 8.891], [0.0, 9.042, 8.891], [1.566, 0.904, 8.891], [3.132, 3.617, 8.891], [-4.698, 6.33, 8.891], [6.265, 3.617, 8.891], [-4.698, 4.521, 8.891], [-3.132, 1.808, 8.891], [-1.566, 4.521, 8.891], [0.0, 7.234, 8.891], [0.0, 1.808, 8.891], [1.566, 4.521, 8.891], [3.132, 7.234, 8.891], [-7.831, 4.521, 8.891], [3.132, 1.808, 8.891], [4.698, 4.521, 8.891], [-3.132, 7.234, 8.891], [7.831, 4.521, 8.891], [-6.265, 5.425, 7.114], [-4.698, 2.713, 7.114], [-3.132, 5.425, 7.114], [-1.566, 8.138, 7.114], [-1.566, 2.713, 7.114], [0.0, 5.425, 7.114], [1.566, 8.138, 7.114], [0.0, 0.0, 7.114], [1.566, 2.713, 7.114], [3.132, 5.425, 7.114], [4.698, 2.713, 7.114], [6.265, 5.425, 7.114], [-6.264, 3.617, 5.5], [4.699, 6.33, 5.5], [-3.132, 3.617, 5.5], [-1.566, 6.33, 5.5], [-1.566, 0.905, 5.5], [0.001, 3.617, 5.5], [1.567, 6.33, 5.5], [0.001, 9.043, 5.5], [1.567, 0.905, 5.5], [3.133, 3.617, 5.5], [-4.698, 6.33, 5.5], [6.265, 3.617, 5.5], [-4.699, 4.521, 5.5], [6.264, 7.233, 5.5], [-1.567, 4.521, 5.5], [-0.001, 7.233, 5.5], [-0.001, 1.808, 5.5], [1.566, 4.521, 5.5], [3.132, 7.233, 5.5], [1.566, 9.946, 5.5], [3.132, 1.808, 5.5], [4.698, 4.521, 5.5], [-3.133, 7.233, 5.5], [7.83, 4.521, 5.5], [-6.592, 13.792, 16.656], [-3.825, 12.65, 16.627], [-4.729, 15.865, 16.566], [-0.587, 9.318, 16.581], [-1.064, 12.154, 16.582], [-1.94, 15.134, 16.565], [6.667, 12.486, 16.564], [1.641, 11.181, 16.579], [0.804, 14.607, 16.647], [0.363, 17.54, 16.613], [3.43, 13.337, 16.622], [-6.278, 10.936, 17.044], [-3.639, 9.707, 16.663], [-5.718, 12.614, 19.34], [-2.87, 11.622, 19.186], [-3.604, 14.634, 19.163], [-8.608, 13.457, 19.177], [-0.005, 10.88, 19.185], [-0.792, 13.794, 19.181], [-1.447, 16.745, 19.161], [2.909, 10.118, 19.184], [2.063, 12.998, 19.18], [1.364, 15.928, 19.333], [5.033, 12.143, 19.159], [4.326, 14.986, 19.334], [-2.137, 8.747, 19.182], [-6.994, 13.807, 21.842], [-4.102, 12.972, 21.842], [-4.825, 15.894, 21.842], [-0.488, 9.216, 21.842], [-1.211, 12.138, 21.842], [-1.934, 15.059, 21.842], [6.74, 12.555, 21.842], [1.68, 11.303, 21.842], [0.958, 14.224, 21.842], [0.235, 17.146, 21.842], [3.849, 13.39, 21.842], [-6.271, 10.886, 21.842], [-3.38, 10.051, 21.842], [-5.789, 12.555, 24.628], [-2.898, 11.72, 24.628], [-3.62, 14.642, 24.628], [-8.68, 13.39, 24.628], [-0.006, 10.886, 24.628], [-0.729, 13.807, 24.628], [-1.452, 16.728, 24.628], [2.885, 10.051, 24.628], [2.162, 12.972, 24.628], [1.44, 15.894, 24.628], [5.054, 12.138, 24.628], [4.331, 15.059, 24.628], [-2.175, 8.799, 24.628]]}, "work_of_adhesion_is_capped": "The calculated work to part is larger than the metal's own work of cohesion, so the work of adhesion is the latter. The work to part is the interface's, and a margin of under about 0.1 J/m² doesn't settle which would break first.", "run_times": ["search of a film's placings with PET-MAD (160 atoms): 98 s on 16 vCPUs (AMD EPYC).", "r²SCAN+rVV10 relaxation of a slab, 5 runs (52 to 160 atoms): 95 to 1,695 s each on 16 vCPUs (AMD EPYC, Intel Xeon)."]}